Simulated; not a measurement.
{"formula": "Mg5AlSn4", "space_group": "P4/mmm", "property": "electric field gradients and quadrupole couplings", "method": {"name": "r²SCAN", "program": "dft", "known_error": "In our tests on 74 crystals, 83 quadrupole couplings of various elements lay typically 10% from the measured ones, and within 25% four times in five, though small ones can be far off."}, "notes": ["The gradients are for atoms at rest. Vzz is the tensor's principal value of largest size. A coupling is the size of eQVzz/h, for the isotope's tabulated quadrupole moment Q (Stone, IAEA, INDC(NDS)-0833, 2021). A site's number counts its element's sites in the structure's order.", "Spin–orbit coupling is left out, which can move the gradients at and beside Sn. In our tests it moved some heavy elements' by next to nothing, and Bi's in Bi₂Se₃ by over half.", "The remaining notes are on the crystal's structure and ground state.", "r²SCAN puts grey tin, the reference for Sn, about 0.1 eV per atom too far below white tin, the metal (against the real difference in Mehl et al., arXiv:2010.07168). So a metal's formation energy can be about 0.1 eV too high for each Sn atom, as our fit to measured intermetallics also finds, with a wide scatter. That changes its energy above the hull only where elemental Sn is a competing phase."], "caution": "Some of these results are doubtful; see the notes after them.", "values": {"sites": {"Mg1": {"Vzz_1e21_V_per_m2": -0.01}, "Mg2": {"Vzz_1e21_V_per_m2": 0.01}, "Mg3": {"Vzz_1e21_V_per_m2": 0.08, "asymmetry": 0.0, "isotope": "25Mg", "quadrupole_coupling_size_MHz": 0.396, "highest_NQR_line_MHz": 0.119}, "Al": {"Vzz_1e21_V_per_m2": -0.84, "asymmetry": 0.0, "Vzz_axis": "along c", "isotope": "27Al", "quadrupole_coupling_size_MHz": 2.97, "highest_NQR_line_MHz": 0.892}, "Sn1": {"Vzz_1e21_V_per_m2": -11.1, "asymmetry": 0.0}, "Sn2": {"Vzz_1e21_V_per_m2": -9.86, "asymmetry": 0.0}}}, "structure": {"cell": {"a": 3.247, "c": 21.371}, "sites": [["Mg", "1a", 0, 0, 0], ["Mg", "2g", 0, 0, 0.2044], ["Mg", "2g", 0, 0, 0.4098], ["Al", "1d", 0.5, 0.5, 0.5], ["Sn", "2h", 0.5, 0.5, 0.1019], ["Sn", "2h", 0.5, 0.5, 0.3057]], "relaxed_in": "r²SCAN", "starting_structure": "a calculated one from the Alexandria database"}, "ground_state": {"method": "r²SCAN", "program": "dft", "energy_above_hull_meV_per_atom": 148, "magnetic_order": "none"}, "notes_on_the_results": {"notes": ["At Al, a coarser mesh of k-points changes the gradient by 8%.", "By Löwdin's projections, Al's p orbital along the axis of Vzz holds 1.11 electrons, and the two across it 0.89 each on average. These counts move charge from anions to cations, so they compare only between sites with like neighbours, and to about 0.03 electron. In our tests such counts followed large changes of a gradient, but not always those of about 10%.", "At Mg1, Mg2, Mg3, Sn1 and Sn2, a coarser mesh of k-points may change the gradient by up to a quarter, or by 0.04 × 10²¹ V/m² where it is small.", "At Mg1 the asymmetry comes out as 0.00, and 25Mg's coupling and highest NQR line as 0.038 and 0.011 MHz. Only Vzz is given as a value, and it shows only that the gradient is near zero, since in a metal so small a one may be mostly the k-mesh's noise.", "At Mg2 the asymmetry comes out as 0.00, and 25Mg's coupling and highest NQR line as 0.056 and 0.017 MHz. Only Vzz is given as a value, and it shows only that the gradient is near zero, since in a metal so small a one may be mostly the k-mesh's noise.", "The remaining notes are on the crystal's structure and ground state.", "The crystal's relaxation moved far from the starting structure."]}, "run_times": {"this_property": ["r²SCAN single point with electric field gradients (10 atoms, 1,764 k-points): 9 s on 16 vCPUs (AMD EPYC).", "r²SCAN single point with electric field gradients (10 atoms, 784 k-points): 30 s on 4 vCPUs (Intel Xeon).", "r²SCAN single point (10 atoms, 392 k-points): 30 s on 4 vCPUs (Intel Xeon).", "Together these used 6.4 vCPU-minutes."]}}